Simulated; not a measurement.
{"formula": "LiCaMgSiN3", "space_group": "C2/m", "property": "electronic permittivity and Born charges", "method": {"name": "HSE06 perturbation theory, with the ions held, on the structure from r²SCAN", "program": "dft", "known_error": "In our tests of HSE06 on 19 crystals without moments, the electronic permittivity was typically 2% from the measured one, and at worst 35% too low."}, "notes": ["The indices and the reflectance, at normal incidence, hold well below the gap and above the vibrations, and the polarisability is by Clausius and Mossotti's relation. A single permittivity is a mean over directions, and the single index and the reflectance follow from the mean electronic permittivity. The principal indices are listed lowest first, and the birefringence is their spread.", "Tensors have x along a and y in the plane of a and b, and a Born tensor is that of the atom at its site's listed position, with a row for each direction of the field. An element's sites are numbered in the structure's order.", "The structure's stability wasn't tested in HSE06.", "The remaining notes are on the crystal's structure and ground state.", "The gap in r²SCAN is typically 20 to 30% too narrow, by our tests."], "values": {"electronic_permittivity": 4.27, "refractive_index": 2.07, "principal_refractive_indices": [2.034, 2.081, 2.087], "birefringence": 0.054, "reflectance_below_the_gap": 0.121, "electronic_polarisability_Å3_per_formula_unit": 10.1, "electronic_permittivity_tensor": [[4.29, 0, 0.08], [0, 4.36, 0], [0.08, 0, 4.18]], "born_charges_e": [{"site": "Li", "mean": 1.07, "tensor": [[1.07, 0, 0.04], [0, 0.95, 0], [0.05, 0, 1.2]]}, {"site": "Ca", "mean": 2.31, "tensor": [[2.43, 0, -0.16], [0, 2.46, 0], [-0.18, 0, 2.04]]}, {"site": "Mg", "mean": 1.92, "tensor": [[1.91, 0, 0.01], [0, 1.87, 0], [0.03, 0, 1.99]]}, {"site": "Si", "mean": 2.58, "tensor": [[2.36, 0, 0.65], [0, 2.7, 0], [0.55, 0, 2.68]]}, {"site": "N1", "mean": -2.66, "tensor": [[-3.08, 0, -0.18], [0, -2.18, 0], [-0.08, 0, -2.72]]}, {"site": "N2", "mean": -2.61, "tensor": [[-2.34, 0.26, -0.18], [0.31, -2.9, 0.49], [-0.19, 0.4, -2.6]]}]}, "structure": {"cell": {"a": 5.55, "b": 9.82, "c": 5.984, "beta": 97.03}, "sites": [["Li", "4i", 0.1804, 0, 0.41], ["Ca", "4g", 0, 0.1804, 0], ["Mg", "4h", 0, 0.2648, 0.5], ["Si", "4i", 0.37, 0, 0.8216], ["N", "4i", 0.3081, 0, 0.1102], ["N", "8j", 0.2464, 0.3549, 0.3103]], "relaxed_in": "r²SCAN", "starting_structure": "a calculated one from the Materials Project"}, "ground_state": {"method": "r²SCAN", "program": "dft", "energy_above_hull_meV_per_atom": 3, "magnetic_order": "none"}, "run_times": {"this_property": ["HSE06 single point (14 atoms, 3×3×3 k-mesh): 9 s on 16 vCPUs (AMD EPYC).", "HSE06 DFPT permittivity and Born charges with their ground state (14 atoms, 3×3×3 k-mesh, further k-points of its own for the field's response): 49 s on 16 vCPUs (AMD EPYC).", "Together these used 15 vCPU-minutes."]}}